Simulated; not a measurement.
{"formula": "Pb4ZrTi3O12", "space_group": "I4mm", "property": "vacancy", "of": {"defect": "Pb vacancy", "charge": 0}, "method": {"name": "r²SCAN supercell, relaxed in a fixed cell", "program": "dft", "known_error": "In 25 pure metals the vacancy's energy was 0.3 eV from the measured one on average and up to 1.1 eV off, and five vacancies other than O's in compounds with a gap were 0.2 to 1.1 eV too low; no alloy or metallic compound was checked, and of magnetic compounds only two oxides, whose O vacancies were 0.3 and 0.9 eV too high."}, "notes": ["It is in a supercell of 80 atoms that repeats every 11.1 Å.", "In the compound the chemical potential of Pb is at most its element's, and wherever it is lower, the vacancy costs less by as much.", "Only the neutral defect was calculated, though in a crystal with a gap a charged one may cost less.", "The values leave out spin–orbit coupling.", "The remaining notes are on the crystal's structure and ground state.", "The gap in r²SCAN is typically 20 to 30% too narrow, by our tests."], "caution": "Some of these results are doubtful; see the notes after them.", "structure": {"cell": {"a": 7.869, "c": 8.669}, "sites": [["Pb", "8c", 0.241, 0.241, 0], ["Zr", "2a", 0, 0, 0.2853], ["Ti", "2a", 0, 0, 0.7703], ["Ti", "4b", 0, 0.5, 0.2744], ["O", "2a", 0, 0, 0.0594], ["O", "2a", 0, 0, 0.5675], ["O", "4b", 0, 0.5, 0.0734], ["O", "8d", 0.2482, 0, 0.8185], ["O", "8d", 0.2601, 0, 0.3261]], "relaxed_in": "r²SCAN", "starting_structure": "an ordered model of a disordered alloy, made by putting other elements into a structure from the Materials Project or the Crystallography Open Database and relaxing it with the learned potential PET-OMat"}, "values": {"formation_energy_with_its_atom_put_in_its_element_eV": 4.34, "the_same_with_no_atom_moved_eV": 5.37, "element_as": "fcc Pb (space group Fm-3m)", "change_of_net_moment_muB": 0.0}, "ground_state": {"method": "r²SCAN", "program": "dft", "energy_above_hull_meV_per_atom": 17, "magnetic_order": "none"}, "notes_on_the_results": {"notes": ["Relaxing moves the nearest atoms: 8 O by 0.02 to 0.17 Å outwards.", "The crystal's gap in r²SCAN is 2.42 eV, and the vacancy leaves 2.0 holes in the valence band or near it. Electrons or holes crowd the band of so small a cell, and an estimate of that, 0.57 eV, has been taken off the energy. Even so, the vacancy's energy can lie 0.5 eV from a lone one's.", "Many real oxides, nitrides and halides trap a hole on one or two anions beside a cation's vacancy, and a functional without exact exchange tends to spread it. So such a vacancy's empty levels may lie much deeper in the gap, and nothing here shows that it is a shallow acceptor.", "A learned potential (PET-OMat) gave DFT its first guess, and found no other low minimum by pushing the atoms around this vacancy. Four further starting structures for DFT had a new bond between two of the vacancy's anions. Those gave no clearly lower form. Also relaxed: the same site from a starting structure with bonded anions, 1.02 eV higher (its largest move is O's 1.33 Å and its shortest new contact is O–O at 1.47 Å); the same site from a starting structure with bonded anions, 1.07 eV higher (its largest move is O's 0.65 Å and its shortest new contact is O–O at 1.49 Å); the same site from a starting structure with bonded anions, 1.14 eV higher (its largest move is O's 1.04 Å and its shortest new contact is O–O at 1.47 Å); the same site from a starting structure with bonded anions, 1.64 eV higher."]}, "run_times": {"this_property": ["The learned potential PET-OMat, relaxations of a supercell with a vacancy (79 atoms, 1 defect position): 75 s on 16 vCPUs (AMD EPYC).", "r²SCAN relaxation in a fixed cell, 6 runs (2×2×2 k-mesh): from 35 s (80 atoms, 6 steps) to 3.7 min (79 atoms, 12 steps) on 16 vCPUs, summing to 13 min.", "r²SCAN single point, 12 runs (79 atoms): from 30 s (2×2×2 k-mesh) to 2.4 min (2×2×2 k-mesh, spin-polarised) on 16 vCPUs, summing to 16 min.", "r²SCAN single point, 2 runs (20 atoms): 10 s (32 k-points) and 22 s (4×4×4 k-mesh) on 4 vCPUs (AMD EPYC).", "Together these used 8.1 vCPU-hours.", "Its runs, timed or not, include those on the perfect crystal, but not any shared ones behind its element's energy."]}}